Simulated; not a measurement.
{"formula": "AgAu5In", "space_group": "C2/c", "property": "plasma frequency and Fermi velocity", "method": {"name": "r²SCAN", "program": "The DFT code and BoltzTraP2 26.3.1", "known_error": "In our tests on 28 metals, its plasma frequencies missed the measured ones by 13% in the median and were mostly too high, most of all in the magnets Fe and FeSn, at 1.7 and 2.6 times the measured."}, "notes": ["BoltzTraP2 interpolated the bands from 13192 irreducible k-points. The sums over the Fermi surface are at 300 K, without spin–orbit coupling. The plasma frequency is Drude's, unscreened. All electrons are taken to have one mean free path λ, which isn't calculated. Correlations that make electrons heavier are left out."], "values": {"plasma_frequency_eV": 6.12, "rms_fermi_velocity_1e5_m_per_s": 9.46, "resistivity_times_mean_free_path_1e-16_ohm_m2": 13.1, "lowest_plasma_frequency_eV": 5.7, "highest_plasma_frequency_eV": 6.46, "resistivity_times_mean_free_path_along_best_axis_1e-16_ohm_m2": 11.4, "resistivity_times_mean_free_path_along_worst_axis_1e-16_ohm_m2": 15.3}, "structure": {"cell": {"a": 9.635, "b": 10.844, "c": 5.608, "beta": 112.9}, "sites": [["Ag", "4c", 0.25, 0.25, 0], ["Au", "4e", 0, 0.6116, 0.25], ["Au", "8f", 0.0163, 0.1321, 0.5136], ["Au", "8f", 0.2492, 0.0209, 0.3691], ["In", "4e", 0, 0.3507, 0.25]], "relaxed_in": "r²SCAN", "starting_structure": "a calculated one from the Alexandria database"}, "ground_state": {"method": "r²SCAN", "program": "dft", "energy_above_hull_meV_per_atom": 60, "magnetic_order": "none"}, "notes_on_the_results": {"notes": ["The plasma frequency is 6.46 eV at 9° from the normal to the ab plane, 6.17 along b and 5.70 at 9° from a, with a root mean square of 6.12. On their own k-mesh, these sums have 0.31 states per eV and atom at the Fermi level.", "The resistivity times λ is 11.4 × 10⁻¹⁶ Ω m² at 11° from the normal to the ab plane, 13.1 along b and 15.3 at 11° from a, with a harmonic mean of 13.1."]}, "run_times": {"this_property": ["r²SCAN single point with band energies, 38 runs (14 atoms, 175 k-points): from 27 s to 2.5 min (both of those: bands at 660 k-points) on 16 vCPUs, summing to 40 min.", "BoltzTraP2, band interpolation and Boltzmann transport, 4 runs (14 atoms, 7 bands): from 6 s (88 irreducible k-points) to 18 s (1,629 irreducible k-points) on 4 vCPUs (AMD EPYC), summing to 40 s.", "BoltzTraP2, band interpolation and Boltzmann transport, 2 runs (14 atoms, 7 bands): 57 s (4,560 irreducible k-points) and 10 min (13,192 irreducible k-points) on 32 vCPUs.", "Together these used 17 vCPU-hours."]}}